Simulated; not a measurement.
{"formula": "C24H38N6O4P2PdS4", "space_group": "P-1", "property": "relaxed structure and formation energy", "method": {"name": "r²SCAN+rVV10", "program": "dft", "known_error": "On molecular and organic crystals with hydrogen in our tests, none with a Hubbard U, it put 14 formation energies 0.1 eV per atom below their measured enthalpies, and made volumes 5% too small, on average. Its competing phases and elements may have used any of our builds. Put on one zero, their energies agreed within 0.13 meV per atom in nine of ten, but about one magnetic run in fifty ended in another state."}, "notes": ["The hull is built from a list of measured and predicted phases of these elements, in the same method. Most of those were relaxed by a learned potential and then loosely by DFT, which in a few left the potential's cell as it was.", "In our tests the cohesive energies of 22 transition metals missed by 0.4 eV per atom on average, and a compound carries its elements' errors in proportion.", "The formation energy leaves out zero-point energy, which matters with so much hydrogen, and in our tests those of compounds rich in N–H bonds lay 0.06 to 0.19 eV per atom below their measured enthalpies.", "The cohesive energy is relative to free atoms, and not to free molecules.", "An organic compound can lie far above the hull and still keep, since its bonds change only over high barriers.", "The groups are judged by their atoms' distances, and leave out bonds to metals.", "A label such as N1 counts that element's sites, in the structure's order.", "Our list of phases has no other structure of this formula, so none was compared.", "In a crystal of molecules, the gap in r²SCAN+rVV10 was typically 35 to 45% narrower than by G₀W₀ in our tests."], "caution": "Some of these results are doubtful; see the notes after them.", "values": {"formation_energy_eV_per_atom": -0.245, "energy_above_hull_meV_per_atom": 162, "cohesive_energy_eV_per_atom": 4.52, "band_gap_eV": 2.33, "gap_is_direct": false, "least_direct_gap_eV": 2.34, "density_g_per_cm3": 1.6, "volume_Å3_per_atom": 10.12, "magnetic_order": "none", "covalent_groups_of_non_metals_per_formula_unit": {"C12H19N3O2PS2": 2}, "dimensions_of_bonding": 0, "is_polar": false, "nearest_neighbours_Å": {"N–H": 1.02, "H–C": 1.08, "N–C": 1.3, "C–O": 1.47, "P–O": 1.57, "C–S": 1.74, "P–S": 2.01, "Pd–S": 2.31}, "neighbours": {"N1": "1 H at 1.02 Å and 2 C at 1.37 and 1.39 Å (C–N–C 130°)", "N2": "2 C at 1.34 Å (118° apart)", "N3": "1 C at 1.30 Å and 1 P at 1.60 Å (C–N–P 128°)", "H1, H2, H4, H5, H6, H7, H8, H9, H10, H11, H12, H13, H14, H15, H16, H17, H18 and H19": "1 C at 1.08 to 1.10 Å", "H3": "1 N at 1.02 Å, facing 1 N at 2.36 Å (N–H···N 166°)", "Pd": "4 S (2 at 2.31 and 2 at 2.35 Å) [PdS₄ square, angles 84 to 96°]", "C1 and C10": "1 H at 1.09 to 1.10 Å, 1 O at 1.47 Å and 2 C at 1.51 Å", "C2, C4, C6 and C8": "3 H at 1.09 Å and 1 C at 1.51 Å", "C3": "2 N at 1.30 and 1.37 Å (120° apart) and 1 S at 1.74 Å", "C5": "2 N at 1.34 and 1.39 Å and 1 C at 1.40 Å", "C7": "1 H at 1.08 Å, 1 N at 1.34 Å and 1 C at 1.39 Å (N–C–C 124°)", "C9, C11 and C12": "1 H at 1.08 Å and 2 C at 1.38 to 1.40 Å (C–C–C 118 to 120°)", "P": "2 O at 1.57 and 1.58 Å, 1 N at 1.60 Å and 1 S at 2.01 Å", "O1 and O2": "1 C at 1.47 Å and 1 P at 1.57 to 1.58 Å (C–O–P 121 to 126°)", "S1": "1 C at 1.74 Å and 1 Pd at 2.31 Å (C–S–Pd 114°)", "S2": "1 P at 2.01 Å and 1 Pd at 2.35 Å (P–S–Pd 94°)"}, "lowest_mixture_of_other_formulas": [{"formula": "CH4", "space_group": "I-43m", "share_of_atoms": 0.253, "formation_energy_eV_per_atom": -0.258, "structure_is_from": "the Materials Project"}, {"formula": "C", "share_of_atoms": 0.253}, {"formula": "(NH4)4P2O7", "space_group": "C2/c", "share_of_atoms": 0.157, "formation_energy_eV_per_atom": -1.087, "structure_is_from": "the Materials Project"}, {"formula": "(NH4)2S", "space_group": "Fm-3m", "share_of_atoms": 0.149, "formation_energy_eV_per_atom": -0.377, "structure_is_from": "OQMD"}, {"formula": "NH4PO2N2H4", "space_group": "P2_1/c", "share_of_atoms": 0.089, "formation_energy_eV_per_atom": -0.828, "structure_is_from": "the Materials Project"}, {"formula": "(NH4)2P2S6", "space_group": "I222", "share_of_atoms": 0.073, "formation_energy_eV_per_atom": -0.406, "structure_is_from": "our own calculations"}, {"formula": "PdS", "space_group": "P4_2/m", "share_of_atoms": 0.025, "formation_energy_eV_per_atom": -0.469, "structure_is_from": "the Materials Project"}], "energy_above_that_mixture_meV_per_atom": 162}, "structure": {"cell": {"a": 8.084, "b": 10.255, "c": 10.874, "alpha": 109.97, "beta": 93.15, "gamma": 106.82}, "sites": [["N", "2i", 0.1458, 0.3583, 0.4246], ["N", "2i", 0.2034, 0.5413, 0.6289], ["N", "2i", 0.2288, 0.151, 0.3447], ["H", "2i", 0.0585, 0.6631, 0.3317], ["H", "2i", 0.1005, 0.5365, 0.1904], ["H", "2i", 0.0548, 0.4047, 0.4083], ["H", "2i", 0.132, 0.7204, 0.0781], ["H", "2i", 0.18, 0.3015, 0.9578], ["H", "2i", 0.1681, 0.8385, 0.5862], ["H", "2i", 0.1617, 0.4688, 0.9549], ["H", "2i", 0.2663, 0.7081, 0.2821], ["H", "2i", 0.2112, 0.3463, 0.8144], ["H", "2i", 0.224, 0.0813, 0.7849], ["H", "2i", 0.2595, 0.7115, 0.8094], ["H", "2i", 0.3235, 0.9274, 0.5072], ["H", "2i", 0.3455, 0.7752, 0.5418], ["H", "2i", 0.3755, 0.5257, 0.2624], ["H", "2i", 0.4062, 0.9224, 0.7831], ["H", "2i", 0.3684, 0.1693, 0.6991], ["H", "2i", 0.4352, 0.312, 0.518], ["H", "2i", 0.4432, 0.1883, 0.8635], ["H", "2i", 0.4631, 0.3182, 0.1139], ["Pd", "1a", 0, 0, 0], ["C", "2i", 0.0575, 0.7205, 0.1594], ["C", "2i", 0.126, 0.6534, 0.2464], ["C", "2i", 0.1454, 0.2345, 0.3228], ["C", "2i", 0.1361, 0.3528, 0.8953], ["C", "2i", 0.2529, 0.4323, 0.5489], ["C", "2i", 0.3067, 0.8732, 0.5784], ["C", "2i", 0.3048, 0.6255, 0.7471], ["C", "2i", 0.3595, 0.1128, 0.7688], ["C", "2i", 0.4024, 0.4022, 0.5853], ["C", "2i", 0.4123, 0.9776, 0.7126], ["C", "2i", 0.4578, 0.6073, 0.7908], ["C", "2i", 0.4942, 0.5074, 0.2923], ["P", "2i", 0.2471, 1.0033, 0.2406], ["O", "2i", 0.0823, 0.8751, 0.2401], ["O", "2i", 0.4035, 0.9723, 0.3041], ["S", "2i", 0.0225, 0.2124, 0.1763], ["S", "2i", 0.2826, 0.997, 0.0577]], "relaxed_in": "r²SCAN+rVV10", "before_relaxation": {"source": "a measured one from the Crystallography Open Database", "space_group": "P-1", "cell": {"a": 7.96, "b": 10.428, "c": 11.721, "alpha": 112.87, "beta": 94.83, "gamma": 107.32}, "sites": [["N", "2i", 0.1446, 0.356, 0.4193], ["N", "2i", 0.2084, 0.5401, 0.6199], ["N", "2i", 0.2235, 0.148, 0.3374], ["H", "2i", 0.0001, 0.6614, 0.2993], ["H", "2i", 0.0567, 0.5431, 0.1902], ["H", "2i", 0.067, 0.393, 0.407], ["H", "2i", 0.1189, 0.7046, 0.0891], ["H", "2i", 0.1751, 0.3178, 0.9842], ["H", "2i", 0.1796, 0.8584, 0.5755], ["H", "2i", 0.1818, 0.4694, 0.9771], ["H", "2i", 0.2048, 0.7026, 0.2843], ["H", "2i", 0.2385, 0.3503, 0.8689], ["H", "2i", 0.2526, 0.0893, 0.7865], ["H", "2i", 0.2811, 0.701, 0.7942], ["H", "2i", 0.3298, 0.9517, 0.5267], ["H", "2i", 0.3417, 0.804, 0.5329], ["H", "2i", 0.3937, 0.5338, 0.2706], ["H", "2i", 0.4022, 0.919, 0.7543], ["H", "2i", 0.403, 0.1841, 0.7389], ["H", "2i", 0.4275, 0.3159, 0.5226], ["H", "2i", 0.4571, 0.1708, 0.8673], ["H", "2i", 0.4699, 0.3386, 0.1329], ["Pd", "1a", 0, 0, 0], ["C", "2i", 0.0352, 0.7121, 0.1485], ["C", "2i", 0.0779, 0.6493, 0.2384], ["C", "2i", 0.1389, 0.2301, 0.3192], ["C", "2i", 0.1567, 0.3628, 0.927], ["C", "2i", 0.2543, 0.4301, 0.5429], ["C", "2i", 0.3079, 0.8913, 0.5741], ["C", "2i", 0.3122, 0.622, 0.7379], ["C", "2i", 0.3796, 0.1183, 0.7814], ["C", "2i", 0.4002, 0.3969, 0.5797], ["C", "2i", 0.4193, 0.9829, 0.7079], ["C", "2i", 0.4603, 0.5996, 0.7827], ["C", "2i", 0.4957, 0.5151, 0.2984], ["P", "2i", 0.2364, 0.9982, 0.2359], ["O", "2i", 0.0622, 0.8698, 0.2243], ["O", "2i", 0.3912, 0.9677, 0.2998], ["S", "2i", 0.0082, 0.2021, 0.1792], ["S", "2i", 0.278, 0.9905, 0.0682]]}}, "measured": ["Measured at 173 K: a = 7.960 Å, b = 10.428 Å, c = 11.721 Å, α = 112.87°, β = 94.83° and γ = 107.32° (Safin et al., Dalton transactions, 2013; COD 7020917). The relaxed volume is 4.1% smaller. In the measured cell, the relaxed fractional coordinates put the farthest atom 0.64 Å from its measured place."], "notes_on_the_results": {"notes": ["DFT reaches this structure both by itself and after a learned potential has taken the relaxation's first steps. No distortion of lower symmetry was looked for, except any that an order of spins or orbitals brings, so the crystal may be unstable against one.", "Its cell's c ends 7% shorter than in the measured structure from which it began. The calculation leaves out thermal and zero-point expansion.", "Through its 4 S, Pd shares corners with 2 P. Through its 1 N, 2 O and 1 S, P shares a corner with 1 Pd. That count leaves out C.", "The strongest bonds, judged by their lengths, form separate PdC₂₄P₂O₄N₆H₃₈S₄ groups, and the shortest contact between those is H–H at 2.24 Å. Between atoms other than H it is C–C at 3.32 Å.", "The formation energy is relative to N₂ molecules, H₂ molecules, fcc Pd (ferromagnetic in r²SCAN+rVV10, unlike the real metal; the moments lower that metal by about 10 meV per Pd atom), graphite, black P (measured enthalpies usually start from red P or else from white P, which lies higher), O₂ molecules and orthorhombic S₈.", "No moments survive from a start with parallel spins.", "The band gap is indirect, from the zone-boundary point k = (0.5, 0, −0.5) to the zone-boundary point k = (0, 0, 0.5). The least direct gap lies at the zone-boundary point k = (0, 0, 0.5). Here k is in the reciprocal axes of the conventional cell."]}, "run_times": {"relaxation_and_ground_state": ["The learned potential PET-MAD, first guess at the structure, which DFT may not use (79 atoms): 49 s on 4 vCPUs (Intel Xeon).", "r²SCAN+rVV10 single point, 2 runs (79 atoms, 12 k-points, spin-polarised): 29 to 31 s each on 16 vCPUs (Intel Xeon).", "r²SCAN+rVV10 relaxation, 5 runs (79 atoms): from 25 s (12 k-points, 2 steps) to 1.8 min (12 k-points, 17 steps) on 16 vCPUs (Intel Xeon), summing to 4.8 min.", "r²SCAN+rVV10 single point with band energies, 2 runs (79 atoms, 12 k-points): 37 s (bands at 38 k-points) and 94 s (bands at 70 k-points) on 16 vCPUs (Intel Xeon).", "Together these used 2.2 vCPU-hours."]}}